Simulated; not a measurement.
{"formula": "CsDyCdTe3", "space_group": "Cmcm", "property": "dielectric response", "method": {"name": "r²SCAN perturbation theory for the field, and r²SCAN+rVV10 finite displacements for the vibrations, at 0 K", "program": "our DFT code", "known_error": "In our tests against measurements, in r²SCAN, electronic permittivities of main-group and closed-shell compounds were typically 4% too high (65 crystals), and static ones under 20 were 4% off (85, mostly measured at room temperature), but no tested crystal had 4f in the core without being an oxide."}, "notes": ["The indices and the reflectance, at normal incidence, hold well below the gap and above the vibrations, and the polarisability is by Clausius and Mossotti's relation. A single permittivity is a mean over directions, and the single index and the reflectance follow from the mean electronic permittivity. The principal indices are listed lowest first, and the birefringence is their spread.", "Tensors have x along a and y in the plane of a and b, and a Born tensor is that of the atom at its site's listed position, with a row for each direction of the field. An element's sites are numbered in the structure's order.", "The listed frequencies are harmonic, at Γ and transverse, with each degenerate set given once. Stability away from Γ wasn't calculated.", "The values leave out spin–orbit coupling.", "The remaining notes are on the crystal's structure and ground state.", "Dy is calculated as trivalent, with its 4f electrons held in the core, so their moment and levels are left out. Its PAW file is pslibrary's, regenerated with an added f projector that was set by agreement with VASP.", "The gap in r²SCAN+rVV10 is typically 20 to 30% too narrow, by our tests.", "With spin–orbit coupling a gap in r²SCAN+rVV10 is usually too narrow, so it needn't be nearer the real one than the gap without.", "The ground state's values with spin–orbit coupling are our DFT code's without it, plus the changes that VASP finds in r²SCAN, since our DFT code can't add it with our PAW files that hold 4f electrons in the core."], "caution": "The crystal's structure or ground state is in some doubt; see the notes after the results.", "values": {"static_permittivity": 11.8, "electronic_permittivity": 6.1, "ionic_permittivity": 5.69, "refractive_index": 2.47, "principal_refractive_indices": [2.2, 2.574, 2.613], "birefringence": 0.414, "reflectance_below_the_gap": 0.179, "electronic_polarisability_Å3_per_formula_unit": 33.2, "static_permittivity_tensor": [[13.8, 0, 0], [0, 7.31, 0], [0, 0, 14.2]], "electronic_permittivity_tensor": [[6.63, 0, 0], [0, 4.84, 0], [0, 0, 6.83]], "born_charges_e": [{"site": "Cs", "mean": 1.42, "tensor": [[1.08, 0, 0], [0, 1.88, 0], [0, 0, 1.3]]}, {"site": "Dy", "mean": 3.57, "tensor": [[4.59, 0, 0], [0, 1.72, 0.31], [0, 0.25, 4.4]]}, {"site": "Cd", "mean": 1.56, "tensor": [[1.88, 0, 0], [0, 0.82, 0], [0, 0, 1.98]]}, {"site": "Te1", "mean": -2.22, "tensor": [[-2.19, 0, 0], [0, -1.2, 0], [0, 0, -3.27]]}, {"site": "Te2", "mean": -2.17, "tensor": [[-2.68, 0, 0], [0, -1.61, 0.07], [0, 0.11, -2.21]]}], "infrared_active_frequencies_cm-1": [30, 50, 55, 56, 56, 67, 69, 92, 96, 106, 122, 122, 131, 131, 163, 169], "permittivity_that_each_adds": [0.01, 0.03, 0.12, 0.01, 0.09, 0.52, 0.51, 0.0, 2.12, 1.74, 0.0, 0.01, 0.09, 0.24, 0.12, 0.07], "other_optical_frequencies_cm-1": [38, 39, 39, 48, 56, 58, 64, 86, 88, 96, 99, 108, 122, 128, 130, 143, 166], "highest_polar_longitudinal_frequency_cm-1": 174}, "structure": {"cell": {"a": 4.488, "b": 16.724, "c": 11.759}, "sites": [["Cs", "4c", 0, 0.2514, 0.25], ["Dy", "4a", 0, 0, 0], ["Cd", "4c", 0, 0.5412, 0.25], ["Te", "4c", 0, 0.9358, 0.25], ["Te", "8f", 0, 0.3753, 0.545]], "relaxed_in": "r²SCAN+rVV10", "starting_structure": "a calculated one from the Materials Project"}, "ground_state": {"method": "r²SCAN+rVV10", "program": "our DFT code", "energy_above_hull_meV_per_atom": 0, "magnetic_order_without_4f_moments": "none"}, "notes_on_the_results": {"notes": ["Of the 5.69 that the ions add to the mean permittivity, 2.12 comes from the vibration at 96 cm⁻¹ (kinetic energy 54% Dy and 44% Te), 1.74 from that at 106 cm⁻¹ (55% Te and 36% Dy) and 0.52 from that at 67 cm⁻¹ (38% Te, 33% Dy and 24% Cd). The lowest vibration that adds 0.1 or more is at 55 cm⁻¹ (51% Cs, 28% Te and 21% Dy), and adds 0.12. The polar vibrations' mean frequency, weighted by what each adds and taken over inverse squares, is 89 cm⁻¹.", "The lowest optical vibration's kinetic energy is 41% Te, 31% Dy and 27% Cs, and the highest one's 48% Cd and 42% Te.", "The structure's symmetry forbids piezoelectricity.", "The remaining notes are on the crystal's structure and ground state.", "The ground state's band edges weren't searched for again with spin–orbit coupling, so its gap with that may be too wide."]}, "run_times": {"this_property": ["Our DFT code, r²SCAN+rVV10 finite-difference Γ-point phonons with their ground state (12 atoms, 48 k-points): 8.3 min on 16 vCPUs (AMD EPYC).", "Our DFT code, r²SCAN DFPT permittivity and Born charges with their ground state (12 atoms, 48 k-points, 256-point k-mesh for the field's response in a reduced basis): 7.1 min on 16 vCPUs (AMD EPYC).", "Together these used 4.1 vCPU-hours."]}}